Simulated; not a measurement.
{"formula": "RbNaReH9", "space_group": "Pnma", "property": "refractive index and optical absorption", "method": {"name": "r²SCAN by independent particles, moved to HSE06's gap, without excitons, local fields, phonons or spin–orbit coupling", "program": "dft", "known_error": "In our tests on 54 crystals with direct gaps over 1.2 eV, it missed the refractive index measured below the gap by 3% on average, while Abbe numbers were about a quarter too high, and absorption near the edge was often only half the measured."}, "notes": ["If p, d or f levels of Re form a band edge, spin–orbit coupling mixes them, which can brighten a weak or forbidden transition, though not one that parity forbids.", "The onsets share the error of HSE06's gap. In our tests on 19 crystals other than halides to which it gave over 6 eV, HSE06 missed the measured gap, mostly an edge of absorption, by 0.65 eV on average, and was usually too narrow.", "Coordinates of k are in the reciprocal axes of the conventional cell.", "The remaining notes are on the crystal's structure and ground state.", "The gap in r²SCAN is typically 20 to 30% too narrow, by our tests.", "With spin–orbit coupling a gap in r²SCAN is usually too narrow, so it needn't be nearer the real one than the gap without."], "caution": "Some of these results are doubtful; see the notes after them.", "values": {"refractive_index_at_long_wavelengths": 1.75, "electronic_permittivity": 3.07, "refractive_index_at_589_nm": 1.78, "refractive_index_at_589_nm_by_polarisation": {"along a": 1.78, "along b": 1.77, "along c": 1.78}, "birefringence_at_long_wavelengths": 0.011, "birefringence_at_589_nm": 0.011, "abbe_number": 40, "onset_of_direct_absorption_at_1_per_μm_eV": 6.69, "onset_above_band_gap_eV": 0.07, "onset_of_direct_absorption_at_10_per_μm_eV": 6.87, "direct_absorption_at_589_nm_per_μm": 0, "efficiency_of_an_ideal_solar_cell_0.5_μm_thick_by_direct_absorption_percent": 0.0}, "structure": {"cell": {"a": 9.413, "b": 5.567, "c": 10.081}, "sites": [["Rb", "4c", 0.021, 0.25, 0.1751], ["Na", "4c", 0.1347, 0.25, 0.5764], ["Re", "4c", 0.279, 0.25, 0.8852], ["H", "4c", 0.1029, 0.25, 0.8654], ["H", "4c", 0.3392, 0.25, 0.042], ["H", "4c", 0.3869, 0.25, 0.755], ["H", "8d", 0.0926, 0.5377, 0.4016], ["H", "8d", 0.2008, 0.0271, 0.9739], ["H", "8d", 0.2315, 0.0373, 0.7734]], "relaxed_in": "r²SCAN", "starting_structure": "a guess, made by putting other elements into another crystal's structure, and relaxing or resizing it with learned potentials"}, "ground_state": {"method": "r²SCAN", "program": "dft", "energy_above_hull_meV_per_atom": 0, "magnetic_order": "none"}, "notes_on_the_results": {"notes": ["Every transition is moved up by 0.76 eV, which makes the least direct gap 6.64 eV, as in HSE06. That is also its band gap, to within 0.02 eV.", "The transition across r²SCAN's least direct gap, at a point near k = (0.22, 0, 0), is weak: its Kane energy 2|p|²/m is 0.17 eV, as a mean over polarisations (0.00 along a, 0.00 along b and 0.51 along c). The first transition at that point whose mean Kane energy is 1 eV or more lies 0.37 eV higher.", "The polarisations' onsets lie close together: their spread, from where one reaches 1 per μm to where all do, is 0.06 eV.", "Up to 14 eV, the mean ε₂, smoothed by 0.1 eV, has a peak of 6.7 at 8.6 eV.", "Spin–orbit coupling, which is left out, narrows the least direct gap by 0.22 eV, and may move the onsets by as much."]}, "run_times": {"this_property": ["HSE06 single point with band energies (48 atoms, 12 k-points, bands at 6 k-points): 35 s on 16 vCPUs (Intel Xeon).", "r²SCAN single point with independent-particle optics (48 atoms, 45 k-points, 235 bands, k·p interpolation between the k-points): 84 s on 16 vCPUs (Intel Xeon).", "r²SCAN single point with independent-particle optics (48 atoms, 45 k-points, 1 k-point for the optics, 108 empty bands): 19 s on 16 vCPUs (Intel Xeon).", "Together these used 37 vCPU-minutes."]}}